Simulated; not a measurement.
{"formula": "Ca2CoNbO6", "space_group": "P2_1/c", "property": "spin–orbit splittings at the band edges", "method": {"name": "r²SCAN with spin–orbit coupling", "program": "dft", "known_error": "In our tests on 11 semiconductors with no atom heavier than tellurium, r²SCAN's split-off energies were typically 5% under the measured ones (in Carrier and Wei, arXiv:cond-mat/0403409), while its gaps are usually too narrow, and its spin splittings have had only one test against measurement (Sakano et al., arXiv:1205.3005)."}, "notes": ["The bands, and so the gap, were made self-consistent with spin–orbit coupling, with no atom moved.", "The crystal has an inversion, which with time reversal keeps every level twofold, so no band's spins are split.", "Coordinates of k are in the reciprocal axes of the conventional cell.", "The remaining notes are on the crystal's structure and ground state.", "In a compound of low-spin Fe, Co or Ni without moments, the gap in r²SCAN+U can be too wide as well as too narrow."], "structure": {"cell": {"a": 5.351, "b": 5.419, "c": 9.276, "beta": 124.98}, "sites": [["Ca", "4e", 0.2398, 0.0404, 0.7484], ["Co", "2a", 0, 0, 0], ["Nb", "2d", 0.5, 0, 0.5], ["O", "4e", 0.1682, 0.2147, 0.4623], ["O", "4e", 0.2465, 0.7079, 0.461], ["O", "4e", 0.3198, 0.0164, 0.2459]], "relaxed_in": "r²SCAN+U (U = 2.3 eV on Co)", "starting_structure": "a calculated one from the Alexandria database"}, "values": {"r²SCAN_gap_without_the_coupling_eV": 1.48, "r²SCAN_gap_with_the_coupling_eV": 1.46, "valence_top_at": "zone-boundary point k = (0.5, 0.5, −0.5)", "conduction_bottom_at": "Γ", "valence_spin_splitting_meV": 0, "valence_spin_splitting_coefficient_α_eV_Å": 0, "conduction_spin_splitting_meV": 0, "conduction_spin_splitting_coefficient_α_eV_Å": 0}, "ground_state": {"method": "r²SCAN+U", "program": "dft", "energy_above_hull_meV_per_atom": 20, "magnetic_order": "none"}, "notes_on_the_results": {"notes": ["Without the coupling, the conduction edge at Γ has three levels within 83 meV. With it, the second pair of levels there lies 59 meV higher than the first, and the third 84 meV higher. The closest fit to one threefold level has a split-off energy of 11 meV. That doesn't count as a value, since unrelated levels can fit so small an energy by chance.", "Without the coupling, the valence edge isn't a threefold level that lies clear of the other bands, so it gets no split-off energy."]}, "run_times": {"this_property": ["r²SCAN single point (20 atoms, 36 k-points): 11 s on 4 vCPUs (AMD EPYC).", "r²SCAN single point (20 atoms, 200 k-points): 12 s on 16 vCPUs (AMD EPYC).", "r²SCAN single point with band energies, 3 runs (20 atoms, 36 k-points): from 9 s (bands at 45 k-points) to 12 s (bands at 97 k-points) on 16 vCPUs (AMD EPYC), summing to 31 s.", "r²SCAN+SOC single point with band energies (20 atoms, 36 k-points, with a search for the band edges over many further k-points): 11 s on 16 vCPUs (AMD EPYC).", "Together these used 15 vCPU-minutes."]}}